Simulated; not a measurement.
{"material": "amorphous P₂Zr₂O₉ on Si", "family": "amorphous insulators on silicon, germanium and other cubic channels", "design": {"channel": "Si", "host": "P", "guest": "Zr", "share": 0.5, "nitrogen": 0}, "what": "one periodic stack of amorphous P₂Zr₂O₉ and Si(001), with two interfaces", "formula": "Zr18O97P18Si88", "method": "A stack is periodic, with two abrupt interfaces on Si(001), and has no native oxide, interlayer, hydrogen or fixed charge. The insulator has just enough extra anions to take the electrons of the faces' cut bonds. The insulator was melted and quenched between the faces by the learned potential PET-MAD, with every mass set to 25 u, under restraints that keep the channel whole, its back bonds free of anions, the anions apart and the film unpolarised. Then r²SCAN relaxed it for up to about eight steps at one k-point, with the channel's inner planes held, and lined up the two sides by the potentials at their atoms. The insulator's edges are medians over 6 cells of the glass alone, which PET-MAD quenched and r²SCAN relaxed. They are from PBE0 with 1/ε∞ of exact exchange, in one snapshot of PET-MAD's zero-point and 300 K vibrations. The channel's edges are HSE06's at r²SCAN's lattice, with the valence edge raised as spin–orbit coupling raises r²SCAN's. The code is our DFT code, but for the channel's lattice and spin–orbit shift and the glass's ε∞, which are VASP's.", "check_against_measurements": {"summary": "This method failed its check, against internal photoemission from one group on 12 channels and photoemission from seven groups on silicon. Between channels, a change in the insulator's conduction edge over the channel's valence edge was 0.68 eV off (root mean square), where 0.5 was allowed and predicting no change gives 0.70. A change of insulator was 0.69 eV off for electrons, against 0.64, and 0.87 for holes, against 0.92. Without silica, both were about twice as far off as predicting no change. Against internal photoemission, the conduction edges of insulators other than silica lay 0.5 eV too low on silicon, on average, and 0.5 eV too high on germanium. Barriers for holes were 0.7 eV too high on average, and Al₂O₃'s and HfO₂'s on silicon 0.9 to 2.3 eV too high. Nine of the alloy channels weren't compared, SiGe among them. The channel's gap, which the barrier for electrons subtracts, is unchecked, as are the density, the permittivity and the bonds.", "properties": {}}, "caveats": ["The potential feels no long-range field, and it sets where the ions near the interface end up, and so the interface's dipole. Melting eight pairs again in r²SCAN moved their mean barriers by up to 0.7 eV, and the standard errors leave that out.", "A stack has a gap if r²SCAN gives it over 0.3 eV at its one k-point. The others are averaged in, and the mean is unsound if they are the majority.", "By our own rule, a cell is partly crystallised if its cations' strongest Bragg peak is over half a perfect crystal's. Glassy ones have 0.15 to 0.4 of it, and some lie between.", "The hybrid's gaps of these glasses can miss those of real films by about 2 eV either way. Silica's is 9.9 eV against a measured 8.9 (Afanas'ev and Stesmans, 2000)."], "against_photoemission": "This very pair wasn't compared. In the check's ZrO₂ on Si, the insulator's conduction edge over the channel's valence edge is 0.57 eV below the median of 3 series of measurements (whose values span 1.0 eV), and the barrier for holes is 0.30 eV above the median of 3 series of measurements (whose values span 0.6 eV). This design may miss by another amount.", "this_stack": {"electron_barrier_ev": 2.542, "hole_barrier_ev": 3.956, "r2scan_gap_at_one_k_point_ev": 0.596}, "mean_of_all_stacks": {"electron_barrier_ev": 2.319, "hole_barrier_ev": 4.177, "percent_with_a_gap": 80.0}, "partly_crystallised": false, "strongest_bragg_peak_of_the_cations": 0.273, "mean_atom_of_the_channel_faces": {"bonds_to_insulator_anions": 2.125, "bonds_to_insulator_cations": 0.062, "bonds_along_the_face": 0.0, "share_with_under_four_bonds": 0.0}, "largest_force_left_ev_angstrom": 0.09, "quench_ps": 13.8, "structure_from_learned_potential": {"lattice_angstrom": [[10.88, 0.0, 0.0], [0.0, 10.88, 0.0], [0.0, 0.0, 31.769]], "sites_fractional": [["Si", 0.0232, 0.002, 0.4292], ["Si", 0.215, 0.2224, 0.4277], ["Si", 0.9781, 0.4923, 0.4297], ["Si", 0.2581, 0.7787, 0.4313], ["Si", 0.4705, 0.9716, 0.4242], ["Si", 0.7787, 0.2657, 0.4323], ["Si", 0.52, 0.5215, 0.4285], ["Si", 0.6977, 0.7469, 0.4481], ["Si", 0.1218, 0.38, 0.3865], ["Si", 0.3689, 0.1255, 0.3848], ["Si", 0.1299, 0.8763, 0.3818], ["Si", 0.3723, 0.6308, 0.3887], ["Si", 0.6292, 0.3716, 0.389], ["Si", 0.8834, 0.1236, 0.3881], ["Si", 0.632, 0.8675, 0.3877], ["Si", 0.883, 0.6185, 0.3802], ["Si", 0.001, 0.2507, 0.343], ["Si", 0.2513, 0.0017, 0.3404], ["Si", 0.0015, 0.7522, 0.3415], ["Si", 0.252, 0.5022, 0.3444], ["Si", 0.5016, 0.2513, 0.3444], ["Si", 0.7529, 0.0013, 0.3451], ["Si", 0.5003, 0.749, 0.3437], ["Si", 0.7464, 0.4977, 0.3427], ["Si", 0.125, 0.125, 0.2997], ["Si", 0.375, 0.375, 0.2997], ["Si", 0.125, 0.625, 0.2997], ["Si", 0.375, 0.875, 0.2997], ["Si", 0.625, 0.125, 0.2997], ["Si", 0.875, 0.375, 0.2997], ["Si", 0.625, 0.625, 0.2997], ["Si", 0.875, 0.875, 0.2997], ["Si", 0.0, 0.0, 0.2568], ["Si", 0.25, 0.25, 0.2568], ["Si", 0.0, 0.5, 0.2568], ["Si", 0.25, 0.75, 0.2568], ["Si", 0.5, 0.0, 0.2568], ["Si", 0.75, 0.25, 0.2568], ["Si", 0.5, 0.5, 0.2568], ["Si", 0.75, 0.75, 0.2568], ["Si", 0.125, 0.375, 0.214], ["Si", 0.375, 0.125, 0.214], ["Si", 0.125, 0.875, 0.214], ["Si", 0.375, 0.625, 0.214], ["Si", 0.625, 0.375, 0.214], ["Si", 0.875, 0.125, 0.214], ["Si", 0.625, 0.875, 0.214], ["Si", 0.875, 0.625, 0.214], ["Si", 0.0, 0.25, 0.1712], ["Si", 0.25, 0.0, 0.1712], ["Si", 0.0, 0.75, 0.1712], ["Si", 0.25, 0.5, 0.1712], ["Si", 0.5, 0.25, 0.1712], ["Si", 0.75, 0.0, 0.1712], ["Si", 0.5, 0.75, 0.1712], ["Si", 0.75, 0.5, 0.1712], ["Si", 0.125, 0.125, 0.1284], ["Si", 0.375, 0.375, 0.1284], ["Si", 0.125, 0.625, 0.1284], ["Si", 0.375, 0.875, 0.1284], ["Si", 0.625, 0.125, 0.1284], ["Si", 0.875, 0.375, 0.1284], ["Si", 0.625, 0.625, 0.1284], ["Si", 0.875, 0.875, 0.1284], ["Si", 0.9982, 0.0021, 0.0845], ["Si", 0.2482, 0.2512, 0.0848], ["Si", 0.9974, 0.5014, 0.0854], ["Si", 0.2464, 0.7528, 0.0861], ["Si", 0.5019, 0.0015, 0.0876], ["Si", 0.7442, 0.2573, 0.0871], ["Si", 0.4986, 0.5014, 0.0846], ["Si", 0.7551, 0.7466, 0.0843], ["Si", 0.1168, 0.3714, 0.0421], ["Si", 0.3822, 0.1283, 0.045], ["Si", 0.1282, 0.88, 0.0416], ["Si", 0.3693, 0.6266, 0.0434], ["Si", 0.6279, 0.3821, 0.0411], ["Si", 0.8698, 0.1363, 0.0457], ["Si", 0.6293, 0.8812, 0.0452], ["Si", 0.891, 0.6346, 0.0403], ["Si", 0.9731, 0.2654, 0.998], ["Si", 0.2861, 0.9821, 0.0031], ["Si", 0.0496, 0.7563, 0.9864], ["Si", 0.2191, 0.5207, 0.0032], ["Si", 0.5182, 0.2356, 0.0009], ["Si", 0.7246, 0.0371, 0.0046], ["Si", 0.4834, 0.7749, 0.0068], ["Si", 0.783, 0.485, 0.0013], ["O", 0.9584, 0.946, 0.9078], ["P", 0.6032, 0.1658, 0.5558], ["O", 0.2634, 0.6516, 0.8747], ["O", 0.9437, 0.8653, 0.5549], ["O", 0.9625, 0.5686, 0.6915], ["O", 0.2479, 0.0566, 0.9611], ["O", 0.3725, 0.342, 0.6399], ["P", 0.5684, 0.5745, 0.7887], ["Zr", 0.5242, 0.7019, 0.6859], ["O", 0.8606, 0.5297, 0.8551], ["P", 0.3742, 0.9335, 0.8575], ["P", 0.8376, 0.1782, 0.8005], ["O", 0.3684, 0.1815, 0.7734], ["O", 0.7207, 0.4589, 0.5324], ["O", 0.0127, 0.5554, 0.4737], ["Zr", 0.0711, 0.2813, 0.834], ["Zr", 0.6409, 0.8099, 0.8557], ["O", 0.9906, 0.92, 0.4691], ["O", 0.6267, 0.0827, 0.682], ["O", 0.2433, 0.9298, 0.8802], ["Zr", 0.7104, 0.2362, 0.7036], ["O", 0.4718, 0.8699, 0.8848], ["P", 0.4922, 0.4134, 0.646], ["O", 0.5993, 0.8195, 0.482], ["O", 0.1243, 0.4388, 0.6171], ["O", 0.6824, 0.1245, 0.4398], ["P", 0.9198, 0.7953, 0.8061], ["O", 0.6325, 0.6145, 0.4413], ["O", 0.3717, 0.4047, 0.8906], ["O", 0.4106, 0.0639, 0.8453], ["O", 0.6023, 0.9301, 0.8137], ["O", 0.0037, 0.0294, 0.6898], ["O", 0.8207, 0.4053, 0.7202], ["O", 0.2403, 0.6457, 0.7807], ["O", 0.8823, 0.3802, 0.433], ["O", 0.9954, 0.7994, 0.6315], ["P", 0.9849, 0.4997, 0.8763], ["O", 0.6481, 0.6631, 0.8146], ["Zr", 0.6085, 0.8866, 0.6052], ["O", 0.2791, 0.4462, 0.9616], ["O", 0.9063, 0.7911, 0.9652], ["O", 0.9568, 0.1138, 0.8178], ["P", 0.3944, 0.4088, 0.936], ["P", 0.4991, 0.0223, 0.6902], ["O", 0.3588, 0.8546, 0.8171], ["O", 0.4536, 0.4734, 0.471], ["P", 0.5977, 0.6034, 0.9396], ["O", 0.4593, 0.5282, 0.8144], ["O", 0.3626, 0.7661, 0.7041], ["O", 0.7725, 0.2746, 0.4871], ["P", 0.9284, 0.8847, 0.601], ["O", 0.0845, 0.4853, 0.8398], ["O", 0.5221, 0.8986, 0.663], ["O", 0.1336, 0.193, 0.7717], ["O", 0.0226, 0.1807, 0.9596], ["O", 0.3672, 0.8786, 0.4443], ["O", 0.9248, 0.3535, 0.543], ["O", 0.8746, 0.375, 0.9842], ["Zr", 0.5359, 0.0878, 0.791], ["Zr", 0.1125, 0.0647, 0.9214], ["O", 0.4924, 0.2477, 0.5522], ["O", 0.7136, 0.7184, 0.6919], ["Zr", 0.1928, 0.326, 0.6582], ["O", 0.7163, 0.5433, 0.957], ["O", 0.0968, 0.1774, 0.6393], ["O", 0.4484, 0.2904, 0.9569], ["O", 0.5166, 0.6489, 0.5303], ["P", 0.9775, 0.1096, 0.6511], ["O", 0.9987, 0.4641, 0.7609], ["O", 0.8087, 0.9988, 0.9633], ["O", 0.6023, 0.6345, 0.8947], ["P", 0.9571, 0.4452, 0.7152], ["O", 0.0434, 0.785, 0.8302], ["O", 0.5655, 0.7143, 0.9677], ["O", 0.7261, 0.2436, 0.5609], ["O", 0.175, 0.7459, 0.4714], ["P", 0.7925, 0.34, 0.529], ["O", 0.8631, 0.1845, 0.6579], ["Zr", 0.3812, 0.3514, 0.5079], ["O", 0.4924, 0.509, 0.9513], ["P", 0.8538, 0.8918, 0.9348], ["P", 0.5669, 0.7782, 0.5273], ["O", 0.2412, 0.3526, 0.8036], ["Zr", 0.2991, 0.8059, 0.7586], ["Zr", 0.081, 0.4732, 0.5572], ["O", 0.6168, 0.0835, 0.5147], ["O", 0.1288, 0.8199, 0.9473], ["O", 0.6557, 0.4653, 0.7805], ["O", 0.465, 0.5288, 0.6717], ["O", 0.4945, 0.2272, 0.4694], ["O", 0.2477, 0.4333, 0.5387], ["O", 0.4946, 0.9794, 0.7375], ["O", 0.8909, 0.6755, 0.7828], ["O", 0.5665, 0.7082, 0.6202], ["O", 0.6897, 0.771, 0.5533], ["Zr", 0.6482, 0.5825, 0.5777], ["O", 0.2624, 0.3275, 0.7228], ["O", 0.7182, 0.1421, 0.8201], ["Zr", 0.8342, 0.5025, 0.7927], ["O", 0.6194, 0.132, 0.9859], ["O", 0.1167, 0.6187, 0.9868], ["O", 0.1734, 0.9332, 0.7525], ["O", 0.7929, 0.8725, 0.6187], ["O", 0.0203, 0.6076, 0.9041], ["O", 0.7986, 0.5839, 0.6125], ["Zr", 0.0298, 0.0349, 0.7529], ["Zr", 0.1337, 0.7627, 0.8865], ["O", 0.1461, 0.177, 0.8751], ["O", 0.4949, 0.8776, 0.5508], ["O", 0.8751, 0.3145, 0.8116], ["O", 0.046, 0.6428, 0.5499], ["O", 0.6098, 0.215, 0.7521], ["O", 0.5401, 0.4522, 0.602], ["O", 0.9863, 0.3679, 0.8922], ["O", 0.3857, 0.8756, 0.989], ["O", 0.1188, 0.1142, 0.4405], ["O", 0.8271, 0.7332, 0.4708], ["O", 0.5944, 0.3395, 0.6672], ["O", 0.0357, 0.3501, 0.6939], ["O", 0.963, 0.0236, 0.6108], ["O", 0.8228, 0.8281, 0.8378], ["P", 0.261, 0.2624, 0.7648], ["O", 0.5247, 0.6374, 0.749], ["Zr", 0.8564, 0.686, 0.6583], ["O", 0.2576, 0.2749, 0.4725], ["Zr", 0.0018, 0.744, 0.4976], ["Zr", 0.2781, 0.5372, 0.8262], ["O", 0.3888, 0.0891, 0.6759], ["O", 0.9277, 0.8935, 0.7716], ["P", 0.5669, 0.1097, 0.467], ["O", 0.7433, 0.8429, 0.9125], ["O", 0.6054, 0.0773, 0.592], ["O", 0.8504, 0.1563, 0.7522]]}, "structure_after_r2scan": {"lattice_angstrom": [[10.88, 0.0, 0.0], [0.0, 10.88, 0.0], [0.0, 0.0, 31.769]], "sites_fractional": [["Si", 0.0215, 0.0005, 0.4284], ["Si", 0.2135, 0.2201, 0.4273], ["Si", 0.9767, 0.485, 0.4319], ["Si", 0.2563, 0.7745, 0.4296], ["Si", 0.4668, 0.9672, 0.4238], ["Si", 0.7725, 0.2622, 0.4313], ["Si", 0.5204, 0.5184, 0.4263], ["Si", 0.6983, 0.7427, 0.4462], ["Si", 0.1208, 0.3785, 0.3858], ["Si", 0.3678, 0.1235, 0.3845], ["Si", 0.1287, 0.875, 0.3818], ["Si", 0.3714, 0.6285, 0.3884], ["Si", 0.628, 0.3688, 0.3879], ["Si", 0.8808, 0.1216, 0.3886], ["Si", 0.6299, 0.867, 0.3867], ["Si", 0.8858, 0.6152, 0.3816], ["Si", 0.9987, 0.2485, 0.3433], ["Si", 0.2497, 0.0004, 0.3402], ["Si", 0.0006, 0.7508, 0.3418], ["Si", 0.2509, 0.5014, 0.344], ["Si", 0.5002, 0.2494, 0.3437], ["Si", 0.7523, 0.001, 0.3447], ["Si", 0.4988, 0.7475, 0.3435], ["Si", 0.7466, 0.4971, 0.3432], ["Si", 0.125, 0.125, 0.2997], ["Si", 0.375, 0.375, 0.2997], ["Si", 0.125, 0.625, 0.2997], ["Si", 0.375, 0.875, 0.2997], ["Si", 0.625, 0.125, 0.2997], ["Si", 0.875, 0.375, 0.2997], ["Si", 0.625, 0.625, 0.2997], ["Si", 0.875, 0.875, 0.2997], ["Si", 0.0, 0.0, 0.2568], ["Si", 0.25, 0.25, 0.2568], ["Si", 0.0, 0.5, 0.2568], ["Si", 0.25, 0.75, 0.2568], ["Si", 0.5, 0.0, 0.2568], ["Si", 0.75, 0.25, 0.2568], ["Si", 0.5, 0.5, 0.2568], ["Si", 0.75, 0.75, 0.2568], ["Si", 0.125, 0.375, 0.214], ["Si", 0.375, 0.125, 0.214], ["Si", 0.125, 0.875, 0.214], ["Si", 0.375, 0.625, 0.214], ["Si", 0.625, 0.375, 0.214], ["Si", 0.875, 0.125, 0.214], ["Si", 0.625, 0.875, 0.214], ["Si", 0.875, 0.625, 0.214], ["Si", 0.0, 0.25, 0.1712], ["Si", 0.25, 0.0, 0.1712], ["Si", 0.0, 0.75, 0.1712], ["Si", 0.25, 0.5, 0.1712], ["Si", 0.5, 0.25, 0.1712], ["Si", 0.75, 0.0, 0.1712], ["Si", 0.5, 0.75, 0.1712], ["Si", 0.75, 0.5, 0.1712], ["Si", 0.125, 0.125, 0.1284], ["Si", 0.375, 0.375, 0.1284], ["Si", 0.125, 0.625, 0.1284], ["Si", 0.375, 0.875, 0.1284], ["Si", 0.625, 0.125, 0.1284], ["Si", 0.875, 0.375, 0.1284], ["Si", 0.625, 0.625, 0.1284], ["Si", 0.875, 0.875, 0.1284], ["Si", 0.9995, 0.0006, 0.0844], ["Si", 0.2484, 0.2508, 0.0848], ["Si", 0.9971, 0.5018, 0.0851], ["Si", 0.2449, 0.7532, 0.0853], ["Si", 0.501, 0.002, 0.0873], ["Si", 0.7441, 0.2568, 0.0875], ["Si", 0.4979, 0.5015, 0.0847], ["Si", 0.7558, 0.7463, 0.084], ["Si", 0.1168, 0.3704, 0.042], ["Si", 0.3791, 0.1267, 0.0439], ["Si", 0.125, 0.8784, 0.0395], ["Si", 0.3684, 0.6252, 0.0428], ["Si", 0.6256, 0.3802, 0.0412], ["Si", 0.87, 0.1353, 0.0464], ["Si", 0.6287, 0.8803, 0.0449], ["Si", 0.8906, 0.6346, 0.0383], ["Si", 0.9717, 0.2644, 0.9986], ["Si", 0.2849, 0.9786, 0.002], ["Si", 0.0362, 0.7485, 0.9868], ["Si", 0.2175, 0.5197, 0.0025], ["Si", 0.5173, 0.2334, 0.0009], ["Si", 0.7233, 0.0382, 0.0056], ["Si", 0.4822, 0.774, 0.0066], ["Si", 0.7814, 0.4807, 0.0021], ["O", 0.9482, 0.9489, 0.9068], ["P", 0.5964, 0.1619, 0.5551], ["O", 0.2607, 0.641, 0.8746], ["O", 0.9301, 0.8636, 0.5541], ["O", 0.9421, 0.5665, 0.6908], ["O", 0.2448, 0.0497, 0.9593], ["O", 0.3611, 0.3441, 0.6409], ["P", 0.5542, 0.5833, 0.785], ["Zr", 0.5055, 0.6999, 0.6842], ["O", 0.8575, 0.5245, 0.8501], ["P", 0.3673, 0.9242, 0.856], ["P", 0.8233, 0.1724, 0.7996], ["O", 0.3564, 0.1613, 0.7733], ["O", 0.7066, 0.4528, 0.5334], ["O", 0.0116, 0.5411, 0.4774], ["Zr", 0.0605, 0.2704, 0.8329], ["Zr", 0.6377, 0.8006, 0.8569], ["O", 0.9888, 0.9198, 0.4691], ["O", 0.6266, 0.0644, 0.6824], ["O", 0.2376, 0.9195, 0.8783], ["Zr", 0.702, 0.2227, 0.7043], ["O", 0.4611, 0.8489, 0.8813], ["P", 0.4858, 0.4042, 0.6481], ["O", 0.5983, 0.8127, 0.4805], ["O", 0.1128, 0.4161, 0.6093], ["O", 0.6759, 0.1221, 0.4389], ["P", 0.9144, 0.7817, 0.8079], ["O", 0.6347, 0.6097, 0.439], ["O", 0.3696, 0.3996, 0.8902], ["O", 0.4135, 0.0546, 0.8477], ["O", 0.6027, 0.9146, 0.8125], ["O", 0.9866, 0.0097, 0.6905], ["O", 0.8116, 0.3916, 0.7169], ["O", 0.2413, 0.6271, 0.7828], ["O", 0.8789, 0.3748, 0.4334], ["O", 0.9795, 0.7927, 0.6303], ["P", 0.9775, 0.4903, 0.8732], ["O", 0.6453, 0.65, 0.8142], ["Zr", 0.5933, 0.8815, 0.6034], ["O", 0.2771, 0.4424, 0.961], ["O", 0.894, 0.7853, 0.9613], ["O", 0.9434, 0.1133, 0.8182], ["P", 0.3927, 0.4055, 0.9359], ["P", 0.4939, 0.0143, 0.6897], ["O", 0.3503, 0.8616, 0.8127], ["O", 0.4543, 0.4702, 0.4688], ["P", 0.5976, 0.5999, 0.9403], ["O", 0.4584, 0.5156, 0.8113], ["O", 0.3379, 0.7532, 0.699], ["O", 0.7575, 0.2745, 0.4859], ["P", 0.9143, 0.8801, 0.6002], ["O", 0.0838, 0.4726, 0.8395], ["O", 0.5051, 0.8929, 0.6606], ["O", 0.1236, 0.1766, 0.7707], ["O", 0.0217, 0.181, 0.9595], ["O", 0.3636, 0.8757, 0.4444], ["O", 0.9152, 0.3524, 0.5398], ["O", 0.8738, 0.3731, 0.9838], ["Zr", 0.5268, 0.0699, 0.7909], ["Zr", 0.1046, 0.0598, 0.9219], ["O", 0.488, 0.2465, 0.5516], ["O", 0.6934, 0.7172, 0.6915], ["Zr", 0.1796, 0.3201, 0.6549], ["O", 0.7141, 0.5381, 0.9577], ["O", 0.0901, 0.161, 0.6436], ["O", 0.4488, 0.288, 0.9562], ["O", 0.5103, 0.6433, 0.5282], ["P", 0.9678, 0.0967, 0.653], ["O", 0.9817, 0.4613, 0.7595], ["O", 0.8129, 0.9991, 0.9658], ["O", 0.6075, 0.6295, 0.8952], ["P", 0.9439, 0.4417, 0.7135], ["O", 0.042, 0.7707, 0.8288], ["O", 0.5644, 0.7122, 0.9673], ["O", 0.7216, 0.2361, 0.5599], ["O", 0.1693, 0.738, 0.4688], ["P", 0.7822, 0.3367, 0.528], ["O", 0.8568, 0.1764, 0.6595], ["Zr", 0.3796, 0.3521, 0.5065], ["O", 0.4891, 0.508, 0.9498], ["P", 0.8455, 0.8947, 0.9345], ["P", 0.5612, 0.7726, 0.5252], ["O", 0.2328, 0.3373, 0.8023], ["Zr", 0.2937, 0.7843, 0.7573], ["Zr", 0.0761, 0.474, 0.5491], ["O", 0.6102, 0.0799, 0.5139], ["O", 0.1148, 0.8148, 0.9458], ["O", 0.6394, 0.4895, 0.7633], ["O", 0.4701, 0.5181, 0.6761], ["O", 0.4878, 0.2235, 0.4688], ["O", 0.2487, 0.4426, 0.5353], ["O", 0.4865, 0.9634, 0.7358], ["O", 0.8845, 0.6706, 0.78], ["O", 0.5455, 0.7034, 0.6186], ["O", 0.68, 0.7665, 0.5531], ["Zr", 0.6331, 0.5773, 0.5777], ["O", 0.2531, 0.3091, 0.7218], ["O", 0.7058, 0.1324, 0.8197], ["Zr", 0.8136, 0.5003, 0.789], ["O", 0.6197, 0.1318, 0.9852], ["O", 0.1179, 0.6163, 0.9839], ["O", 0.1563, 0.9067, 0.7525], ["O", 0.7781, 0.8697, 0.6178], ["O", 0.0127, 0.5957, 0.9019], ["O", 0.7828, 0.5857, 0.6122], ["Zr", 0.0215, 0.0179, 0.7536], ["Zr", 0.1289, 0.7515, 0.8867], ["O", 0.1371, 0.1685, 0.8736], ["O", 0.4858, 0.8712, 0.5479], ["O", 0.8531, 0.3111, 0.8078], ["O", 0.0455, 0.6462, 0.5494], ["O", 0.5977, 0.2016, 0.7519], ["O", 0.5333, 0.446, 0.6045], ["O", 0.97, 0.3575, 0.8883], ["O", 0.3851, 0.8728, 0.9872], ["O", 0.1176, 0.1122, 0.44], ["O", 0.8267, 0.7285, 0.4701], ["O", 0.5825, 0.32, 0.6669], ["O", 0.0305, 0.3562, 0.6914], ["O", 0.9513, 0.0177, 0.6111], ["O", 0.8229, 0.7975, 0.8431], ["P", 0.2519, 0.2455, 0.7637], ["O", 0.4931, 0.6717, 0.754], ["Zr", 0.8383, 0.6862, 0.6585], ["O", 0.2517, 0.2773, 0.472], ["Zr", 0.9993, 0.7454, 0.4969], ["Zr", 0.2788, 0.5185, 0.8288], ["O", 0.3904, 0.0912, 0.676], ["O", 0.9098, 0.8921, 0.7778], ["P", 0.561, 0.1066, 0.4662], ["O", 0.7275, 0.862, 0.9124], ["O", 0.5954, 0.072, 0.5909], ["O", 0.838, 0.1437, 0.7517]]}, "definitions": "The barrier for holes is the channel's valence edge less the insulator's, and that for electrons is the insulator's conduction edge less the channel's. By our own rule, the glass's valence edge passes over one filled level for every 20 anions, which in oxides usually puts it 0.2 to 0.7 eV under the highest, and with nitrogen can put it further. Its conduction edge passes over up to as many empty levels that are spread over fewer than ten atoms.", "run_times": ["r²SCAN and HSE06 on the channel's crystal in our DFT code (8 atoms): 26 s on 16 vCPUs (Intel Xeon).", "melt, quench and vibrations of the glass with PET-MAD, 6 runs (104 atoms): 822 to 900 s each on 4 vCPUs (Intel Xeon).", "r²SCAN relaxation of the glass in our DFT code, 6 runs (104 atoms): 122 to 902 s each on 16 vCPUs (AMD EPYC, Intel Xeon).", "levels of the glass in our DFT code, once with HSE06 and twice with dielectric-dependent PBE0, 6 runs (104 atoms): 188 to 591 s each on 16 vCPUs (AMD EPYC, Intel Xeon).", "melt and quench of the insulator on the channel with PET-MAD, 10 runs (221 atoms): 608 to 1,240 s each on 16 vCPUs (AMD EPYC, Intel Xeon).", "r²SCAN relaxation of the stack in our DFT code, 10 runs (221 atoms): 130 to 341 s each on 16 vCPUs (AMD EPYC, Intel Xeon)."]}